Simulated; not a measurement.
{"formula": "BeO", "space_group": "P6_3mc", "property": "point defect", "of": {"defect": "O vacancy"}, "method": {"name": "r²SCAN supercell at one k-point, searched from several starting structures in PBEsol, corrected for its size, and set against HSE06's band edges, with the energies of the states that are stable or nearly so from a larger supercell of 224 atoms", "program": "VASP 6.6.1, with our DFT code for the band edges and the permittivity, and pydefect 0.10.1 for the correction", "known_error": "Seven anion vacancies' levels were 0.6 eV from measured ones on average; formation energies were 0.5 eV off for Schottky and Frenkel pairs, nearly all in halides, and a like calculation of neutral oxygen vacancies was 0.8 eV off; those tests had no larger supercell."}, "notes": ["Charges from +2 to −4 were calculated, in a supercell of 104 atoms whose images lie 9.7 Å apart. There, at one mean-value k-point, away from Γ, VASP relaxed 19 defect structures with PBEsol, and then, with r²SCAN, the best at each charge that the defect held. A relaxation stops, often at its first step in the second functional, once it is predicted to gain under 4 meV more in the first or 8 meV in the second, and that gain is counted. One that runs out of steps may have up to 50 meV left. The size correction (after Kumagai and Oba) uses a static permittivity of 6.7 to 7.5 by axis.", "A charge more negative than −2 would be unusual for this defect, and isn't counted. Its last electrons may be trapped on the host's atoms beside it. Whether a charge more negative than −2 is stable isn't known, since that turns on an energy that this method can't give.", "The remaining notes are on the crystal's structure and ground state.", "The gap in r²SCAN is typically 20 to 30% too narrow, by our tests."], "caution": "Some of these results are doubtful; see the notes after them.", "values": {"host_band_gap_eV": 9.57, "stable_charges": [2, 1, 0, -2], "further_charges_may_be_stable": true, "transition_levels": [{"charges": "+2/+1", "above_valence_band_eV": 4.07, "below_conduction_band_eV": 5.51}, {"charges": "+1/0", "above_valence_band_eV": 4.24, "below_conduction_band_eV": 5.34}, {"charges": "0/-2", "above_valence_band_eV": 8.51, "below_conduction_band_eV": 1.07}], "formation_energy_with_fermi_level_at_valence_band_top_eV": {"+2": -6.27, "+1": -2.21, "0": 2.03, "-1": 10.59, "-2": 19.04}, "formation_energy_with_fermi_level_in_mid_gap_eV": 2.03, "growth_for_these_energies": {"favours_the_defect": "most", "chemical_potentials_from_elements_at_0_K_eV": {"O": -5.96}, "in_equilibrium_with": ["elemental Be"]}, "opposite_growth": {"chemical_potentials_from_elements_at_0_K_eV": {"O": -1.1}, "in_equilibrium_with": ["O₂ gas at 1000 K and 1 bar"], "adds_to_formation_energy_eV": 4.86}, "unpaired_electrons": {"+2": 0, "+1": 1, "0": 0, "-2": 0}, "capture_of_a_carrier": {"charge_before": 1, "captures": "electron", "zero_phonon_line_eV": 5.34, "relaxation_energy_eV": 1.72, "mean_phonon_energy_meV": 91, "huang_rhys_factor": 18.9, "classical_barrier_to_nonradiative_capture_eV": 1.9, "emission_peak_if_radiative_eV": 3.62, "emission_width_at_300_K_eV": 0.96}}, "structure": {"cell": {"a": 2.691, "c": 4.37}, "sites": [["Be", "2b", "1/3", "2/3", 0], ["O", "2b", "1/3", "2/3", 0.3777]], "relaxed_in": "r²SCAN", "starting_structure": "a measured one from the Crystallography Open Database"}, "ground_state": {"method": "r²SCAN", "program": "our DFT code", "energy_above_hull_meV_per_atom": 0, "magnetic_order": "none"}, "notes_on_the_results": {"notes": ["Aligned by the mean electrostatic potential, HSE06's valence-band top lies 0.88 eV below r²SCAN's, and its conduction-band bottom 0.12 eV above r²SCAN's, whose gap is 8.58 eV with the supercell's settings. Unless it is said below, a deep level stays put while those edges move, so its depth changes by that edge's shift.", "With r²SCAN, VASP also relaxed the states that are stable or nearly so in a larger supercell, of 224 atoms whose images lie 12.5 Å apart, and corrected them likewise. That changed their energies by −0.14 eV at +2, −0.04 eV at +1, +0.01 eV at 0, −0.02 eV at −1, −0.06 eV at −2, −0.20 eV at −3 and −0.33 eV at −4. The results include those changes, while the structures, the relaxation that follows a capture and any other state's energy are the first cell's. Counting from the valence-band top, the first cell alone gave (+2/+1) at 3.96 eV; (+1/0) at 4.20 eV; (0/−2) at 8.54 eV; (−2/−4) at 9.02 eV. Not all of that is settled. A still larger cell might move (+2/+1) and (−2/−4) by up to as much again, either way.", "The level (0/−2) takes more than one electron at once, but there the charge −1 lies 0.05 eV higher, so near that a negative U isn't shown.", "At a charge of +2, its 4 nearest Be (at first 1.64 Å away) move about 0.45 Å outwards. At a charge of +1, with one unpaired electron and 49% of the atoms' spin on four Be, its 4 nearest Be (at first 1.64 Å away) move about 0.15 Å outwards. At a charge of 0, its 4 nearest Be (at first 1.64 Å away) move about 0.05 Å inwards. At a charge of −2, its 4 nearest Be (at first 1.64 Å away) move by up to 0.1 Å outwards and 0.6 Å inwards. At a charge of −4, its 4 nearest Be (at first 1.64 Å away) move by up to 0.7 Å inwards.", "At a charge of +1 the defect can capture an electron from the conduction-band bottom, which frees 5.34 eV. The atoms then move, by 1.4 amu^½ Å in mass-weighted distance, and give 1.72 eV to phonons, so the emission peaks at 3.62 eV. Of that relaxation, 0.44 eV is the correction for the cell's size, mostly for the ions' polarisation beyond it. The motion and its forces are only those within the cell. By the forces that set off that motion, the phonons' mean energy is 91 meV, and so the Huang–Rhys factor is 19. That makes the band 0.93 eV wide at half its height in the cold, and 0.96 eV at 300 K. The two states' parabolas cross 1.9 eV up, which is the classical barrier to capture without light. Any error in HSE06's gap passes into these energies. Stiff modes rule the phonons' mean energy, so the Huang–Rhys factor is a lower bound. In our tests in GaN, this method's emission peaks were 0.15 to 0.9 eV too low.", "These numbers aren't settled, and are only for information. With the Fermi level at the valence-band top, the formation energy came out at 28.00 eV at a charge of −3 and 36.82 eV at −4. Counted from the valence-band top, the runs put the level (−2/−4) at 8.89 eV.", "O₂ is taken as no richer than at 1000 K and 1 bar, and all else is at 0 K. With the Fermi level less than 3.14 eV above the valence-band top, or less than 0.05 eV below the conduction-band bottom, its energy is below zero, so it would form until it had pushed the Fermi level back.", "The charge +1 is stable by only 0.08 eV, which is within this method's error, so it may not be stable at all. HSE06 often makes so wide a gap too narrow, by a few tenths of an eV or, in the widest, by over 2 eV, so levels may lie further from one edge or both than is given, and one just inside the true gap may be missed. The edges' error also passes into the formation energies of charged states, and of those with a shallow or localised carrier."]}, "run_times": {"this_property": ["Our DFT code, r²SCAN single point (4 atoms, 486 k-points): 7 s on 4 vCPUs (Intel Xeon Platinum 8259CL).", "Our DFT code, HSE06 single point (4 atoms, 245 k-points): 2 s on 16 vCPUs (AMD EPYC).", "Our DFT code, r²SCAN single point with band energies (4 atoms, 847 k-points, bands at 4 k-points): 4 s on 4 vCPUs (AMD EPYC).", "Our DFT code, r²SCAN DFPT Γ-point phonons, permittivity and Born charges with their ground state (4 atoms, 486 k-points, 486-point k-mesh for the density and further k-points of its own for the field's response): 9 s on 4 vCPUs (AMD EPYC).", "pydefect, finite-size charge corrections, 29 runs: 1 to 3 s each on 4 vCPUs, summing to 69 s.", "Its runs, timed or not, include those on the perfect crystal, and any on an element, but not those behind its hull of competing phases."]}}